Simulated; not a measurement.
{"step": "Mo(PhEt)2* → Mo(PhEt)* + PhEt*", "covered_by": "PhEt*, 1 in the cell, or 0.6 a nm²", "abbreviations": {"PhEt": "ethylbenzene, C8H10"}, "face": "Mo(321)", "about": "Part of a network of reactions for the thermal atomic layer deposition of Mo on itself. The slab was cut from the crystal at rev-vdW-DF2's lattice (a = 3.149 Å), and is 8.2 Å thick, with its lowest 45% of atoms held. It has narrow (110) terraces, between close-packed steps. In rev-vdW-DF2's tests of this slab with Cl, CO and an adatom, a finer k-mesh than the energies' moved an energy of adsorption by up to 0.02 eV (0.9%), a wider cell (where the site was the same) by 0.010 eV (0.5%), and more held layers by 0.007 eV (0.4%), where the percentages are of those energies' mean size.", "method": "Plane-wave PAW DFT in our DFT code. rev-vdW-DF2 made the structures and vibrations, from starts that learned potentials proposed, and r²SCAN+rVV10, optB88-vdW and RPBE are single points on those structures. optB88-vdW is close kin to rev-vdW-DF2, so their agreement shows little. RPBE has no dispersion, so it binds large fragments too weakly, to the slab and to each other. A star marks what is adsorbed. Energies are electronic, with no zero-point energy unless they say so. PET-MAD ran with D3 dispersion. The slab is Mo99, with its lowest 45 atoms held, in a cell of 1.67 nm² by 27.5 Å, with a dipole correction. Its k-mesh is 2×2 shifted for structures and 2×2 shifted for energies, which are extrapolated from a Gaussian smearing of 0.2 eV. Each energy had a search for lower electronic states. rev-vdW-DF2's also tested for a magnet, and the other methods have spin only where it found one. In a bond or a structure the slab's atoms are marked (s) and the layer's (l), and z is from the slab's highest atom under the layer alone. Atoms count as bonded within 1.22 times the sum of their covalent radii plus 0.1 Å, and hollows of different stacking aren't told apart. Wavenumbers are with the slab held still, so by the reduced mass the stretch of a bond to one of its atoms is too low, by up to about half where that atom is much the lighter. The layer is held still too, so the stretch of a heavy atom's bond to one of its light atoms can be several times too low. The layer's copies are spectators, and whatever the equation names is added to them. Every structure has that same count, which stay whole on the slab but are arranged anew, and its energy is taken against the layer alone, as its own search arranged it, which needn't be the lowest way. What is added can squeeze the spectators into the rest of a small cell, which can cost more than on a wide face at this coverage. Only a metal atom that is added, bare or in a complex, may bond to spectators, and not if one of its ligands is their like. Any other bond to one counts as another species, and so as another step. Whether such a layer would form, or last at a process's temperature, isn't tested here. Each reactant and product is at its lowest found, in a cell of its own with the whole layer. But Mo(PhEt)2* was sought by landing the free molecule, so a lower form may lie behind a barrier. A path may pass through such a form, and the values still count from the given one.", "the_layer_alone_in_rev-vdW-DF2": {"copies_by_their_bonds": {"C to 1 Mo (×2); C to 2 Mo (×4)": 1}}, "search": "The learned potential PET-MAD began 32 scans, tried tops in 128 further arrangements of the spectators, and refined the lowest. DFT tried 4 of its lowest paths, and a lower one may exist. Moves between sites, of the spectators too, are taken to be faster than the step.", "known_errors": ["Against 15 barriers of small molecules on Ru, Rh, Ir and NiAl, derived from measurements (three are those of functionals that match molecular beams, one of them RPBE), the mean absolute error was 0.41 eV (46% of the mean size) in rev-vdW-DF2, 0.50 (55%) in r²SCAN+rVV10, 0.35 (39%) in optB88-vdW and 0.16 (18%) in RPBE. On average rev-vdW-DF2 put the 7 from the gas 0.56 eV (77%) too low, the 5 splittings on the surface 0.29 eV (31%) too low and the 3 recombinations 0.28 eV (22%) too high. In rev-vdW-DF2, 29 differences between them of over 0.2 eV (0.87 on average) were 58% off, and 86% had the right sign. So rev-vdW-DF2 missed our pass mark (0.2 eV and 25%, with differences under 50% off and 85% right in sign). RPBE met it. Trends between faces are barely tested. No measured case had a halogen, a precursor or a large ligand, or was on Mo or a silicide.", "In all 26 whole reactions that were checked against tabulated enthalpies (of metal halides, carbonyls and RuO₄), all four methods put the way from the gaseous precursor to the film too far uphill, by a mean 1.6 to 1.9 eV a molecule (47% to 57% of the mean size). Their spread doesn't show this error, and how it's shared among the steps is unknown.", "That check is of clean faces. Among spectators only two values were checked, water's binding among O on Ru and CO's barrier to burning among O on Rh (with 0.44 of a layer, against the measured 0.5), and the mean absolute error was 0.18 eV (20% of the mean size) in rev-vdW-DF2, 0.33 (37%) in r²SCAN+rVV10, 0.18 (21%) in optB88-vdW and 0.27 (30%) in RPBE. These are too few for a pass.", "A lower arrangement may exist. A fragment that is no step's reactant has seldom had such a start.", "Of 161 random states and tops on covered faces, a search twice as long from another seed found one lower by over 0.1 eV for 29 (18%), by 1.12 eV at most, and only a higher one for 25. It found one for 1 of the 2 that had none.", "In 14 random cases with no spin in the narrower cells, VASP's r²SCAN+rVV10 gave the saddles' heights over their two ends within 0.008 eV of this program's on average (1.0% of their mean size), and 0.04 eV at worst."], "outcome": "The top is a saddle that was converged on DFT's forces, with a negative curvature along its mode. DFT relaxations from its two sides gave the structures before and after it. Those could stop at 0.05 eV/Å, so either may be a shelf and no true minimum.", "top_above_the_reactants_eV": {"covered": {"rev-vdW-DF2": 0.4, "r²SCAN+rVV10": 0.47, "optB88-vdW": 0.34, "RPBE": 0.51, "range": "0.17 eV, 40% of their mean size (0.13 eV without RPBE)"}, "clean": {"rev-vdW-DF2": 0.33, "r²SCAN+rVV10": 0.38, "optB88-vdW": 0.26, "RPBE": 0.27}}, "top_above_the_free_molecule_eV": {"covered": {"rev-vdW-DF2": -5.15, "r²SCAN+rVV10": -5.66, "optB88-vdW": -5.06, "RPBE": -1.89, "range": "3.77 eV, 85% of their mean size (0.60 eV without RPBE)", "signs": "agree"}, "clean": {"rev-vdW-DF2": -5.42, "r²SCAN+rVV10": -6.0, "optB88-vdW": -5.27, "RPBE": -2.62}}, "rise_of_the_top_from_the_clean_face_eV": {"rev-vdW-DF2": 0.28, "r²SCAN+rVV10": 0.34, "optB88-vdW": 0.21, "RPBE": 0.73, "range": "0.52 eV, 133% of their mean size (0.13 eV without RPBE)", "signs": "agree"}, "rates": {"about": "By transition-state theory, at kT/h over the highest in free energy of the top and the two sides, with no tunnelling, diffusion or count of equivalent paths. Where two fragments meet, a constant is per site, and is to be multiplied by both coverages. The adsorbate's atoms vibrate harmonically on a rigid slab, with imaginary modes and those under 50 cm⁻¹ raised to that, which understates the entropy of what is loosely bound. They leave out the layer's own vibrations and the entropy of its arrangements. The products apart have no energy here, so no rise to them is counted.", "°C": [200, 300, 400], "forward": {"rev-vdW-DF2_zero_point_change_to_the_top_eV": 0.0, "rev-vdW-DF2_prefactor_over_the_top_at_300_°C_per_s": "1.1e+13", "log10_rate_constant_per_s": {"rev-vdW-DF2": [8.7, 9.5, 10.1], "r²SCAN+rVV10": [8.0, 8.9, 9.6], "optB88-vdW": [9.4, 10.1, 10.5], "RPBE": [7.6, 8.6, 9.3], "range": [1.8, 1.5, 1.2], "range_without_RPBE": [1.4, 1.2, 0.9]}}, "from_the_gas": {"about": "Of an ideal gas that is trapped at every collision, and then either leaves or takes this step, on 15 sites a nm². It assumes a free way to where the path begins, which may be a ready hole in the layer, so the real chance may be orders of magnitude lower.", "collisions_per_site_and_s_at_10_Pa": [4600.0, 4200.0, 3900.0], "log10_chance_per_collision_if_the_way_in_is_free": {"rev-vdW-DF2": [0.0, 0.0, 0.0], "r²SCAN+rVV10": [0.0, 0.0, 0.0], "optB88-vdW": [0.0, 0.0, 0.0], "RPBE": [0.0, 0.0, 0.0], "range": [0.0, 0.0, 0.0], "range_without_RPBE": [0.0, 0.0, 0.0]}}}, "in_rev-vdW-DF2": {"apart": {"Mo(PhEt)2*": "Mo to 6 Mo; C to 1 Mo (×4); C to 2 Mo (×5); H to 1 Mo"}, "along_the_path": {"before": {"eV_against_the_top_on_the_structures_mesh": -0.36, "parting_Mo1–C16_Å": 2.61, "bonded": "Mo to 6 Mo; C to 1 Mo (×4); C to 2 Mo (×5)"}, "top": {"eV_against_the_top_on_the_structures_mesh": 0.0, "parting_Mo1–C16_Å": 3.23, "bonded": "Mo to 6 Mo; C to 1 Mo (×5); C to 2 Mo (×4)"}, "after": {"eV_against_the_top_on_the_structures_mesh": -0.04, "parting_Mo1–C16_Å": 3.55, "bonded": "Mo to 6 Mo; C to 1 Mo (×4); C to 2 Mo (×5)"}}, "at_the_top": {"bonds_to_the_slab_Å": {"Mo1–Mo(s)": [2.5, 2.59, 2.76, 2.99, 3.05, 3.06], "C9–Mo(s)": [2.19], "C10–Mo(s)": [2.38, 2.49], "C12–Mo(s)": [2.48, 2.56], "C14–Mo(s)": [2.31], "C16–Mo(s)": [2.41], "C18–Mo(s)": [2.52, 2.62], "C30–Mo(s)": [2.27, 2.46], "C32–Mo(s)": [2.23], "C34–Mo(s)": [2.59]}, "own_bonds_Å": {"C2–C6": 1.54, "C6–C9": 1.51, "C9–C10": 1.46, "C10–C12": 1.47, "C12–C14": 1.43, "C14–C16": 1.45, "C9–C18": 1.44, "C16–C18": 1.44, "C20–C24": 1.54, "Mo1–C27": 2.3, "C24–C27": 1.51, "Mo1–C28": 2.5, "C27–C28": 1.41, "C28–C30": 1.48, "C30–C32": 1.46, "C32–C34": 1.43, "Mo1–C36": 2.28, "C27–C36": 1.43, "C34–C36": 1.45}, "bader_charge_e": -1.53, "bader_charges_e": {"Mo1": 0.34, "C2": 0.03, "C6": 0.07, "C9": -0.17, "C10": -0.27, "C12": -0.2, "C14": -0.16, "C16": -0.19, "C18": -0.18, "C20": 0.03, "C24": 0.06, "C27": -0.12, "C28": -0.13, "C30": -0.29, "C32": -0.17, "C34": -0.15, "C36": -0.19}, "work_function_eV": {"the_layer_alone": 4.01, "with_it": 3.45}, "wavenumbers_cm-1": "67i 40 61 71 73 76 95 101 104 119 134 139 160 192 205 209 212 224 230 258 276 329 341 344 380 381 419 464 470 486 539 541 557 624 632 649 669 692 700 714 723 758 772 785 787 800 819 823 861 889 905 922 927 934 944 967 975 1012 1030 1037 1038 1057 1075 1092 1110 1141 1155 1212 1223 1243 1263 1265 1288 1295 1300 1328 1346 1348 1352 1354 1361 1378 1401 1414 1415 1428 1438 1440 1442 1448 1454 2692 2890 2895 2904 2936 2937 2941 2949 3003 3006 3007 3008 3011 3025 3039 3042 3075 3081 3083 3095", "to_the_nearest_spectators_Å": ["H29–H(l) 1.92"], "structure_Å": "Mo1 0.00 0.00 0.78; C2 -4.26 2.87 4.58; H3 -3.38 2.22 4.77; H4 -5.16 2.29 4.82; H5 -4.20 3.72 5.27; C6 -4.28 3.34 3.12; H7 -5.14 4.02 2.96; H8 -3.38 3.94 2.90; C9 -4.36 2.18 2.15; C10 -5.62 1.48 1.94; H11 -6.46 1.87 2.53; C12 -5.61 0.02 1.70; H13 -6.47 -0.56 2.04; C14 -4.39 -0.68 1.50; H15 -4.35 -1.75 1.69; C16 -3.16 0.07 1.46; H17 -2.24 -0.52 1.64; C18 -3.15 1.48 1.79; H19 -2.21 1.93 2.10; C20 0.97 2.10 4.84; H21 0.90 1.25 5.54; H22 0.53 2.98 5.33; H23 2.04 2.30 4.67; C24 0.26 1.79 3.52; H25 0.34 2.66 2.84; H26 -0.82 1.63 3.71; C27 0.84 0.57 2.84; C28 2.03 0.66 2.08; H29 2.41 1.66 1.85; C30 2.96 -0.47 1.90; H31 4.04 -0.28 2.14; C32 2.43 -1.78 2.25; H33 3.08 -2.64 2.42; C34 1.02 -1.87 2.48; H35 0.60 -2.86 2.65; C36 0.24 -0.73 2.93; H37 -0.66 -0.89 3.52; Mo(s) -0.58 -0.74 -1.63; Mo(s) 1.83 0.72 -1.55; Mo(s) -2.49 0.94 -0.69; Mo(s) -0.18 2.29 -0.75; Mo(s) 1.95 -1.41 0.10; Mo(s) -0.44 -2.83 -0.07; Mo(s) -4.54 2.60 0.00; Mo(s) -6.93 1.22 -0.03; Mo(s) -4.93 -0.40 -0.73; Mo(s) 4.41 -0.14 -0.06; H(l) 3.80 2.96 2.08"}}, "doubts": ["The barrier to getting through the layer from the gas has no estimate here, and may be what limits this step.", "Some of these results are doubtful; see the notes after them."], "notes_on_the_results": {"doubts": ["Mo(PhEt)2* has a ring that lies on the surface, and holds its Mo by only one carbon, so it's well on the way to splitting.", "Mo(PhEt)2* on the clean face has a ring that lies on the slab, and holds its Mo by only one carbon, so it's well on the way to splitting."]}, "run_times": ["a search for a fragment's layers with the learned potential PET-MAD (225 atoms): 5,498 s on 16 vCPUs (AMD EPYC).", "anneals by molecular dynamics, and relaxations with a learned potential, and not DFT (117 atoms): 106 s on one shared H100.", "relaxations with a learned potential, and not DFT (117 atoms): 2 s on one shared H100.", "rev-vdW-DF2 relaxation of a slab in our DFT code, 5 runs (117 atoms): 313 to 882 s each on 16 vCPUs (AMD EPYC).", "rev-vdW-DF2 single point on a slab in our DFT code, with a search for lower electronic states, 3 runs (117 to 154 atoms): 90 to 718 s each on 16 vCPUs (AMD EPYC).", "a search for a fragment's poses with the learned potential PET-MAD (136 atoms): 2,212 s on 16 vCPUs (Intel Xeon).", "a search for a step's saddles with the learned potential PET-MAD, 2 runs (136 to 154 atoms): 2,156 to 3,706 s each on 16 vCPUs (AMD EPYC, Intel Xeon).", "a search for a fragment's poses among spectators with the learned potential PET-MAD (154 atoms): 1,663 s on 16 vCPUs (AMD EPYC).", "rev-vdW-DF2 search for a saddle and its ends in our DFT code, with the learned potential PET-MAD choosing the steps (154 atoms): 8,479 s on 16 vCPUs (Intel Xeon).", "r²SCAN+rVV10 single point on a slab in our DFT code, with a search for lower electronic states, 2 runs (117 to 154 atoms): 369 to 465 s each on 16 vCPUs (AMD EPYC, Intel Xeon).", "optB88-vdW single point on a slab in our DFT code, with a search for lower electronic states, 2 runs (117 to 154 atoms): 68 to 247 s each on 16 vCPUs (AMD EPYC, Intel Xeon).", "RPBE single point on a slab in our DFT code, with a search for lower electronic states, 2 runs (117 to 154 atoms): 54 to 138 s each on 16 vCPUs (AMD EPYC, Intel Xeon).", "rev-vdW-DF2 force constants of an adsorbate by finite differences in our DFT code, 7 runs (154 atoms): 1,188 to 2,013 s each on 16 vCPUs (AMD EPYC, Intel Xeon)."]}